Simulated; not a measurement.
{"formula": "La3CuO6", "space_group": "P2/m", "property": "refractive index and optical absorption", "method": {"name": "r²SCAN by independent particles, moved to HSE06's gap, without excitons, local fields, phonons or spin–orbit coupling", "program": "dft", "known_error": "In our test on pyrite, in which so large a shift was set by d levels, this method put the edge of absorption over 1 eV too high."}, "notes": ["r²SCAN misplaces the f levels of La, so the transitions from or to them are unreliable.", "The onsets share the error of HSE06's gap. In our one test on a compound with trivalent Cu, Ag or Au, the mixed-valent AgO, HSE06's gap was a few tenths of an eV narrower than the measured one, though it often overstates other metals' gaps between d levels.", "Coordinates of k are in the reciprocal axes of the conventional cell.", "The remaining notes are on the crystal's structure and ground state.", "In our tests on oxides and fluorides of Cu or Ag that is beyond divalent, the gap in r²SCAN was typically 45 to 65% narrower than HSE06's, which may itself be too wide."], "caution": "Some of these results are doubtful; see the notes after them.", "structure": {"cell": {"a": 3.983, "b": 5.605, "c": 6.849, "beta": 103.64}, "sites": [["La", "1a", 0, 0, 0], ["La", "2n", 0.3857, 0.5, 0.7191], ["Cu", "1c", 0, 0, 0.5], ["O", "2j", 0.5, 0.2546, 0], ["O", "4o", 0.1296, 0.237, 0.3439]], "relaxed_in": "r²SCAN", "starting_structure": "a calculated one, made by putting other elements into a structure from the Materials Project or the Crystallography Open Database and relaxing it with the learned potential PET-OMat"}, "values": {"refractive_index_at_long_wavelengths": 2.19, "electronic_permittivity": 4.81, "refractive_index_at_589_nm": 2.33, "refractive_index_at_589_nm_by_polarisation": {"at 49° from a": 2.07, "at 35° from c": 2.41, "along b": 2.5}, "birefringence_at_long_wavelengths": 0.297, "birefringence_at_589_nm": 0.432, "abbe_number": null, "onset_of_direct_absorption_at_1_per_μm_eV": 2.64, "onset_above_band_gap_eV": 0.3, "onset_of_direct_absorption_at_10_per_μm_eV": 3.1, "direct_absorption_at_589_nm_per_μm": 0, "efficiency_of_an_ideal_solar_cell_0.5_μm_thick_by_direct_absorption_percent": 8.6}, "ground_state": {"method": "r²SCAN", "program": "dft", "energy_above_hull_meV_per_atom": 2, "magnetic_order": "none"}, "notes_on_the_results": {"notes": ["The shift to HSE06's gap, of 1.24 eV, is probably set by d or f levels. It would then be false for the other transitions, and this spectrum far from the real one.", "Every transition is moved up by 1.24 eV, which makes the least direct gap 2.61 eV, as in HSE06. The band gap in HSE06 is 2.34 eV, and without phonons nothing is absorbed between the two.", "The transition across r²SCAN's least direct gap, at a point near k = (0.05, 0.5, −0.26), is forbidden or nearly so: its Kane energy 2|p|²/m is under 0.01 eV. The first transition at that point whose mean Kane energy is 1 eV or more lies 2.83 eV higher.", "Some polarisation reaches 1 per μm at 2.63 eV, and at 2.88 eV all of them do, a spread of 0.26 eV.", "Up to 10 eV, the mean ε₂, smoothed, has peaks of 4.0 at 3.6 eV, 3.5 at 5.6 eV, 4.5 at 7.7 eV and 4.4 at 8.6 eV.", "The mean index rises by 0.1916 from 656 to 486 nm, for an Abbe number of 7.0, which doesn't count, since the crystal absorbs at or near those wavelengths.", "Sunlight (AM1.5G) offers 8.4 mA/cm² above the band gap of 2.34 eV, of which a film 500 nm thick on a mirror, with no reflection at its front, absorbs 4.6. With only the radiative loss of a perfect absorber with that gap, a film's efficiency would be 8.6%.", "If this gap lies between the filled and the empty d levels of Cu, HSE06 may overstate it, since in pyrite it sets such levels over 1 eV farther apart than GW does (Zhang and Jiang, 2021, Front. Chem. 9, 747972). The onsets would then be too high, and the index too low.", "In hindsight, the test on AgO probably shows no error of HSE06's.", "The remaining notes are on the crystal's structure and ground state.", "The crystal's relaxation began in space group P-1 with 10 atoms in the primitive cell, and ended within 0.03 Å of the higher symmetry of space group P2/m."]}, "run_times": {"this_property": ["HSE06 single point with band energies (10 atoms, 96 k-points, bands at 4 k-points): 72 s on 16 vCPUs (AMD EPYC).", "r²SCAN single point with independent-particle optics, 2 runs (10 atoms, 112 k-points): 9 s (1 k-point for the optics, 50 empty bands) and 5.6 min (68 empty bands) on 4 vCPUs (AMD EPYC).", "Together these used 42 vCPU-minutes."]}}